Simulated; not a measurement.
{"formula": "Sc4GePSe2", "space_group": "P2/m", "property": "relaxed structure and formation energy", "method": {"name": "r²SCAN", "program": "dft", "known_error": "On compounds other than oxides and halides in our tests, it missed measured formation enthalpies by 0.06 eV per atom and volumes by 1.6% on average. Its competing phases and elements may have used any of our builds. Put on one zero, their energies agreed within 0.13 meV per atom in nine of ten, but about one magnetic run in fifty ended in another state."}, "notes": ["A learned potential took the relaxation's first steps, and DFT finished it. No distortion of lower symmetry was looked for, except any that an order of spins or orbitals brings, so the crystal may be unstable against one.", "The hull is built from a list of measured and predicted phases of these elements, in the same method. Most of those were relaxed by a learned potential and then loosely by DFT, which in a few left the potential's cell as it was.", "In our tests the cohesive energies of 22 transition metals missed by 0.4 eV per atom on average, and a compound carries its elements' errors in proportion.", "The states at the Fermi level are averaged over about 0.1 eV.", "A label such as Sc1 counts that element's sites, in the structure's order.", "The formation energy is relative to hcp Sc (ferromagnetic in r²SCAN, unlike the real metal; the moments lower that metal by about 40 meV per Sc atom), diamond Ge, black P (measured enthalpies usually start from red P or else from white P, which lies higher) and trigonal Se.", "Our list of phases has no other structure of this formula, so none was compared."], "values": {"formation_energy_eV_per_atom": -1.644, "energy_above_hull_meV_per_atom": 0, "cohesive_energy_eV_per_atom": 5.2, "band_gap_eV": 0.0, "states_at_fermi_level_per_eV_per_atom": 0.25, "unenhanced_sommerfeld_coefficient_mJ_per_K2_per_mol_of_atoms": 0.6, "density_g_per_cm3": 4.53, "volume_Å3_per_atom": 20.22, "magnetic_order": "none", "dimensions_of_bonding": 3, "is_polar": false, "nearest_neighbours_Å": {"Sc–P": 2.65, "Sc–Ge": 2.66, "Sc–Se": 2.78}, "neighbours": {"Sc1": "2 P at 2.65 Å, 1 Ge at 2.66 Å, 3 Se (1 at 2.79 and 2 at 2.81 Å) and 3 Sc (1 at 3.65 and 2 at 3.68 Å)", "Sc2": "1 P at 2.66 Å, 2 Ge at 2.67 Å and 3 Se (2 at 2.78 and 1 at 2.79 Å) [ScPSe₃, with angles of 87, 91 and 177°]", "Ge": "6 Sc (2 at 2.66 and 4 at 2.67 Å) [octahedron]", "P": "6 Sc (4 at 2.65 and 2 at 2.66 Å)", "Se1": "6 Sc (2 at 2.79 and 4 at 2.81 Å)", "Se2": "6 Sc (4 at 2.78 and 2 at 2.79 Å)"}, "shortest_distances_of_other_pairs_Å": {"Ge–Ge": 3.84}, "lowest_mixture_of_other_formulas": [{"formula": "Sc2PSe", "space_group": "P6_3/mmc", "share_of_atoms": 0.5, "formation_energy_eV_per_atom": -1.861, "structure_is_by_analogy": true}, {"formula": "Sc3GeSe2", "space_group": "Immm", "share_of_atoms": 0.375, "formation_energy_eV_per_atom": -1.603, "structure_is_from": "OQMD"}, {"formula": "ScGe", "space_group": "Cmcm", "share_of_atoms": 0.125, "formation_energy_eV_per_atom": -0.895, "structure_is_from": "the Materials Project"}], "energy_above_that_mixture_meV_per_atom": -1}, "structure": {"cell": {"a": 6.651, "b": 3.838, "c": 6.711, "beta": 109.22}, "sites": [["Sc", "2m", 0.2584, 0, 0.7701], ["Sc", "2n", 0.2464, 0.5, 0.234], ["Ge", "1a", 0, 0, 0], ["P", "1e", 0.5, 0.5, 0], ["Se", "1f", 0, 0.5, 0.5], ["Se", "1g", 0.5, 0, 0.5]], "relaxed_in": "r²SCAN", "before_relaxation": {"source": "a calculated one from the Alexandria database", "space_group": "P2/m", "cell": {"a": 6.662, "b": 3.843, "c": 6.72, "beta": 109.19}, "sites": [["Sc", "2m", 0.2594, 0, 0.7697], ["Sc", "2n", 0.248, 0.5, 0.2352], ["Ge", "1a", 0, 0, 0], ["P", "1e", 0.5, 0.5, 0], ["Se", "1f", 0, 0.5, 0.5], ["Se", "1g", 0.5, 0, 0.5]]}}, "notes_on_the_results": {"notes": ["Through its 2 P and 3 Se, Sc1 shares edges with 8 Sc, and corners with 9 Sc (Sc–P/Se–Sc 87 to 180°). Through its 1 P and 3 Se, Sc2 shares edges with 5 Sc, and corners with 10 Sc (Sc–P/Se–Sc 87 to 180°). That count leaves out Ge.", "The relaxed crystal is itself among the listed phases, one from Alexandria.", "No lower state came from starting with parallel spins."]}, "run_times": {"relaxation_and_ground_state": ["The learned potential PET-MAD, first guess at the structure, which DFT may not use (8 atoms): 13 s on 4 vCPUs (Intel Xeon).", "r²SCAN single point, 4 runs (8 atoms): from 10 s (54 k-points, spin-polarised) to 20 s (224 k-points, spin-polarised, light settings) on 4 vCPUs (AMD EPYC), summing to 61 s.", "r²SCAN single point (8 atoms, 560 k-points): 9 s on 16 vCPUs (AMD EPYC).", "r²SCAN relaxation (8 atoms, 240 k-points, 6 steps): 13 s on 16 vCPUs (AMD EPYC).", "r²SCAN single point with band energies (8 atoms, 250 k-points, bands at 384 k-points): 12 s on 16 vCPUs (AMD EPYC).", "Together these used 14 vCPU-minutes."]}}